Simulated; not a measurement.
{"formula": "Ag6IrF12", "space_group": "R-3", "property": "magnetic moments under pressure", "method": {"name": "r²SCAN, from cells of slightly less and more volume with the shape and atoms relaxed, at 0 K", "program": "The DFT code (and the DFT code for the ground state's spin–orbit coupling)", "known_error": "In our tests of r²SCAN on three strongly magnetic metals, the net moment's fall with pressure was within 12% of the measured one in two of them, but three times too small in YFe₂, and in 29 crystals whose d ln m/d ln V was 1 or more, another meta-GGA found no magnetic order in half, and typically differed by a factor of two in the rest."}, "notes": ["The values leave out spin–orbit coupling.", "The remaining notes are on the crystal's structure and ground state.", "Without a U, r²SCAN can turn an insulating oxide or halide with moments into a metal.", "The magnetic orders were compared without spin–orbit coupling, which is strong on Ir, and can change which is lowest.", "r²SCAN can give a metal moments that are too large, or that the real one lacks, and can choose the wrong order."], "caution": "The crystal's structure or ground state is in some doubt; see the notes after the results.", "structure": {"cell": {"a": 10.037, "c": 9.741}, "sites": [["Ag", "18f", 0.0386, 0.2497, 0.6487], ["Ir", "3a", 0, 0, 0], ["F", "18f", 0.0197, 0.2273, 0.395], ["F", "18f", 0.0559, 0.1841, 0.8932]], "relaxed_in": "r²SCAN", "starting_structure": "a calculated one from the Open Quantum Materials Database"}, "values": {"log_moment_slope_with_log_volume": null, "hydrostatic_bulk_modulus_GPa": 55.1}, "ground_state": {"method": "r²SCAN", "program": "The DFT code, and the DFT code for spin–orbit coupling, in r²SCAN's locally collinear form", "energy_above_hull_meV_per_atom": 0, "magnetic_order": "ferromagnetic", "kind_of_order_is_decided_in_this_method": false}, "notes_on_the_results": {"notes": ["With 2% less and more volume (steps of 0.02 in ln V), and the shape and atoms relaxed, in the same magnetic order, the pressure changes by +1.18 and −1.02 GPa, which is a bulk modulus of 55.1 GPa. Each 1% of volume changes a by 0.27% and c by 0.47%.", "The remaining notes are on the crystal's structure and ground state.", "The magnetic order is undecided, since the lowest states are too close to rank with confidence.", "The Ir ions lie on a symmetry axis and, by a rough count from the net moment, may have their d level partly filled, and no run started from a Jahn–Teller distortion that alternates from ion to ion. So r²SCAN could have missed a gap that needs such a distortion, or an order of the orbitals or charges.", "Spin–orbit coupling takes the ground state's largest spin moment from 0.50 to 0.20 μB.", "With spin–orbit coupling, Ir's spin density can point many ways within each atom, and r²SCAN has no unique form for that. The run with it takes the locally collinear form, which follows the spin's direction at each point. The gap and Ir's spin can depend strongly on that choice, and on the code. The projected form, which is the DFT code's default and takes only the spin along one axis, tends to give narrower gaps, and the multicollinear form wider ones. None is known to be the most accurate."]}, "run_times": {"this_property": ["r²SCAN relaxation in a fixed cell, 5 runs (19 atoms, 320 k-points, spin-polarised): from 42 s (1 step) to 1.7 min (4 steps) on 16 vCPUs (AMD EPYC), summing to 5.9 min."]}}